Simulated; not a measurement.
{"material": "amorphous Si₇₇Ti₂₃ oxide", "family": "silicate glasses and oxynitrides", "design": {"base": "Si", "second": "Ti", "second_percent": 23, "third": null, "third_percent": 0, "fourth": null, "fourth_percent": 0, "nitrogen": 0}, "nominal_atomic_percent": {"O": 66.67, "Si": 25.67, "Ti": 7.67}, "method": "One cell of this glass, which learned potentials quenched from the melt and DFT then relaxed. One cell's values scatter about the glass's. Springs kept the hot anions from pairing. So fast a quench leaves more disorder than a real glass has, and the composition may really crystallise or unmix. VASP then calculated the cells in r²SCAN+rVV10 at one k-point, without spin. A learned potential proposes how the ions follow a strain or a field, and directions in which it slides are pinned. That can leave one cell's modulus a fifth too high. The moduli are Voigt's averages, an upper bound. Neighbours are counted within 1.32 times the cation's usual distance to its three nearest anions, and their means are over the cations. The mean bond length averages each kind of bond's median. The formation energy is from the elements' crystals and molecules, with no correction. The electrons' responses are plain r²SCAN's. The spectrum is of independent electrons on a finer mesh, with the empty bands raised by HSE06's shift. Tauc's line is fitted where α is 30,000 to 200,000 per cm, and no gap is given where it ends well below the cells' lowest transitions. The index is at 633 nm, from ε∞ in a finite field, with that spectrum's dispersion.", "check_against_measurements": {"summary": "Against measurements on dense films and bulk glasses of oxides and oxynitrides, this method's mean error, and its root-mean-square error in a change, were: density 1% low and 5% (45 cases); Young's modulus 18% low and 21% (29 cases); index 1% high and 3% (34 cases); dielectric constant κ 3% low and 37% (76 cases); Tauc gap 13% low and 23% (31 cases, and 1 with no value). Over amorphous materials of all sorts, they were 1% high and 2% for 50 bond lengths, and 1% high and 13% for 53 coordination numbers. No formation energy or thermal conductivity was compared.", "properties": {"density": {"bar": "met", "least_change_taken_as_resolved": "12%"}, "Young's modulus": {"bar": "missed, with an error in a change of 21% (23% among films), against a bar of 11% and 64% for predicting no change", "least_change_taken_as_resolved": "26%"}, "refractive index": {"bar": "missed, with an error in a change of 4.1% among films, against a bar of 3.5% and 19% for predicting no change", "least_change_taken_as_resolved": "7%"}, "dielectric constant κ": {"bar": "missed, with an error in a change of 37% (45% among films), against a bar of 15% and 90% for predicting no change", "least_change_taken_as_resolved": "57%"}, "Tauc gap": {"bar": "missed, with an error in a change of 23%, against a bar of 9% and 39% for predicting no change", "least_change_taken_as_resolved": "26%"}, "mean bond length": {"bar": "missed, with an error in a change of 2.7% among films, against a bar of 2% and 22% for predicting no change", "least_change_taken_as_resolved": "4%"}, "mean coordination number": {"bar": "missed, with an error in a change of 13% (15% among films), against a bar of 10% and 69% for predicting no change", "least_change_taken_as_resolved": "17%"}}}, "atoms_in_the_cell": {"O": 68, "Si": 26, "Ti": 8}, "density_g_per_cm3": 2.323, "youngs_modulus_gpa": 48.452, "mean_coordination": 4.118, "mean_bond_length_angstrom": 1.672, "formation_energy_ev_per_atom": -3.01, "bulk_modulus_gpa": 26.265, "shear_modulus_gpa": 20.315, "failures": [], "structure_from_the_learned_potential": {"cubic_cell_side_angstrom": 11.62, "positions_angstrom": {"O": [[11.214, 3.265, 6.667], [8.014, 4.312, 10.355], [5.796, 6.206, 5.901], [5.539, 11.337, 10.629], [4.335, 5.812, 3.829], [8.23, 11.446, 0.573], [7.029, 1.866, 10.303], [5.441, 4.142, 8.72], [6.697, 4.645, 3.737], [9.02, 3.85, 2.859], [8.542, 6.384, 2.598], [1.666, 2.283, 10.864], [0.295, 3.975, 9.376], [8.588, 6.555, 6.326], [1.922, 7.339, 9.11], [8.003, 10.718, 6.45], [3.006, 4.082, 9.636], [1.953, 3.119, 5.34], [11.088, 1.014, 11.253], [1.334, 8.355, 6.751], [6.806, 10.082, 8.695], [6.575, 10.917, 2.592], [8.432, 0.432, 4.009], [10.095, 0.78, 2.084], [5.697, 11.015, 4.879], [11.016, 6.96, 7.737], [9.05, 8.706, 7.767], [11.151, 7.375, 11.442], [6.003, 5.901, 10.651], [4.646, 1.101, 2.923], [11.562, 4.318, 4.226], [3.595, 9.212, 7.646], [6.726, 8.415, 6.707], [3.293, 5.302, 6.171], [9.001, 8.942, 1.268], [10.882, 5.574, 1.446], [10.868, 8.104, 2.879], [1.332, 5.05, 11.447], [4.921, 1.885, 0.348], [1.391, 7.041, 1.58], [9.894, 10.063, 10.754], [3.875, 10.313, 3.049], [0.373, 1.324, 8.796], [10.459, 8.126, 5.495], [9.356, 2.489, 9.134], [4.735, 3.628, 2.296], [0.553, 9.517, 1.005], [7.093, 4.758, 1.169], [1.466, 11.541, 3.264], [1.705, 8.906, 3.344], [0.126, 9.078, 9.094], [3.56, 2.913, 7.318], [7.237, 9.317, 11.067], [2.581, 10.245, 5.359], [4.495, 6.582, 8.575], [6.903, 2.018, 2.051], [4.785, 8.91, 10.158], [7.018, 6.203, 8.244], [9.108, 2.5, 0.221], [3.628, 7.822, 5.44], [8.521, 9.184, 4.065], [1.254, 11.072, 10.487], [11.41, 2.858, 1.571], [4.509, 1.813, 9.438], [4.584, 3.44, 4.909], [11.421, 1.729, 4.599], [8.438, 6.615, 11.523], [10.83, 10.384, 4.209]], "Si": [[0.346, 3.12, 5.253], [3.341, 3.687, 5.928], [0.807, 0.98, 10.34], [8.372, 2.743, 10.393], [4.11, 3.23, 8.794], [7.028, 6.819, 6.744], [1.585, 3.851, 10.365], [0.746, 8.424, 2.164], [6.067, 9.903, 10.127], [5.283, 2.166, 1.885], [2.771, 8.927, 6.274], [5.738, 5.686, 9.067], [7.38, 5.414, 11.344], [2.415, 10.296, 3.74], [7.811, 4.932, 2.617], [9.782, 7.559, 6.849], [4.255, 6.356, 5.369], [0.687, 7.884, 8.174], [5.154, 11.247, 3.374], [7.664, 9.519, 7.465], [0.472, 6.237, 0.508], [10.423, 1.793, 0.831], [10.108, 8.917, 4.146], [8.574, 9.956, 0.079], [5.533, 1.314, 10.584], [5.095, 4.382, 3.676]], "Ti": [[7.541, 10.665, 4.698], [11.329, 0.317, 3.517], [0.021, 9.65, 10.806], [3.637, 8.065, 9.028], [9.489, 7.219, 1.219], [10.754, 4.169, 2.629], [7.934, 0.562, 2.22], [11.004, 2.774, 8.398]]}}, "structure_relaxed_by_dft": {"cubic_cell_side_angstrom": 11.631, "positions_angstrom": {"O": [[11.234, 3.253, 6.674], [8.039, 4.331, 10.356], [5.805, 6.212, 5.898], [5.552, 11.359, 10.591], [4.331, 5.826, 3.828], [8.293, 11.481, 0.571], [7.028, 1.891, 10.35], [5.428, 4.192, 8.723], [6.695, 4.663, 3.723], [9.026, 3.856, 2.845], [8.557, 6.391, 2.593], [1.661, 2.277, 10.894], [0.282, 3.949, 9.386], [8.615, 6.532, 6.333], [1.916, 7.365, 9.152], [8.039, 10.738, 6.503], [2.993, 4.094, 9.654], [1.956, 3.128, 5.338], [11.103, 1.007, 11.296], [1.357, 8.36, 6.764], [6.803, 10.003, 8.715], [6.536, 10.945, 2.466], [8.406, 0.381, 4.012], [10.116, 0.804, 2.117], [5.726, 10.932, 4.827], [11.054, 6.946, 7.742], [9.074, 8.681, 7.785], [11.169, 7.414, 11.414], [6.016, 5.932, 10.652], [4.654, 1.09, 2.969], [11.562, 4.3, 4.219], [3.601, 9.236, 7.673], [6.782, 8.43, 6.646], [3.29, 5.32, 6.174], [9.032, 8.972, 1.283], [10.876, 5.621, 1.422], [10.87, 8.089, 2.887], [1.306, 5.051, 11.451], [4.927, 1.842, 0.383], [1.38, 7.064, 1.559], [9.897, 10.062, 10.734], [3.873, 10.297, 3.022], [0.371, 1.312, 8.824], [10.478, 8.123, 5.506], [9.368, 2.462, 9.164], [4.731, 3.62, 2.305], [0.502, 9.542, 1.018], [7.103, 4.773, 1.151], [1.481, 11.55, 3.243], [1.69, 8.914, 3.346], [0.119, 9.107, 9.078], [3.558, 2.937, 7.333], [7.24, 9.354, 11.119], [2.593, 10.252, 5.352], [4.484, 6.633, 8.573], [6.909, 2.029, 2.087], [4.779, 8.917, 10.221], [7.011, 6.259, 8.244], [9.118, 2.519, 0.232], [3.655, 7.843, 5.457], [8.526, 9.163, 4.081], [1.255, 11.065, 10.517], [11.408, 2.898, 1.569], [4.517, 1.857, 9.472], [4.591, 3.461, 4.922], [11.449, 1.701, 4.611], [8.455, 6.641, 11.527], [10.838, 10.382, 4.195]], "Si": [[0.346, 3.105, 5.253], [3.339, 3.701, 5.938], [0.804, 0.964, 10.371], [8.383, 2.755, 10.413], [4.109, 3.262, 8.808], [7.05, 6.825, 6.724], [1.571, 3.84, 10.379], [0.727, 8.438, 2.164], [6.069, 9.901, 10.157], [5.284, 2.15, 1.916], [2.79, 8.943, 6.287], [5.732, 5.735, 9.067], [7.395, 5.435, 11.338], [2.42, 10.298, 3.732], [7.815, 4.937, 2.603], [9.81, 7.537, 6.861], [4.261, 6.367, 5.373], [0.695, 7.896, 8.187], [5.165, 11.219, 3.333], [7.694, 9.503, 7.485], [0.464, 6.264, 0.474], [10.426, 1.804, 0.849], [10.121, 8.91, 4.154], [8.602, 9.979, 0.086], [5.536, 1.326, 10.606], [5.092, 4.394, 3.677]], "Ti": [[7.568, 10.631, 4.759], [11.36, 0.303, 3.509], [0.009, 9.64, 10.81], [3.628, 8.107, 9.068], [9.491, 7.234, 1.224], [10.755, 4.212, 2.618], [7.923, 0.552, 2.221], [11.006, 2.747, 8.403]]}}, "run_times": ["melt and quench on the learned potential PET-MAD-S 1.6, 6 runs (99 to 102 atoms): 3,353 to 4,673 s each on 4 vCPUs (AMD EPYC, Intel Xeon).", "r²SCAN+rVV10 relaxation in VASP, 6 runs (99 to 102 atoms): 381 to 1,755 s each on 16 vCPUs (AMD EPYC, Intel Xeon).", "r²SCAN response to a field in VASP, 4 runs (99 to 102 atoms): 995 to 2,394 s each on 16 vCPUs (AMD EPYC, Intel Xeon).", "r²SCAN response to a field in VASP (again, by damped steps, as the Born charges had missed their sum rule), 3 runs (99 to 102 atoms): 1,515 to 1,678 s each on 16 vCPUs (AMD EPYC, Intel Xeon).", "r²SCAN+rVV10 force constants in VASP, 4 runs (99 to 102 atoms): 437 to 678 s each on 16 vCPUs (AMD EPYC, Intel Xeon).", "r²SCAN+rVV10 elastic constants in VASP, 6 runs (99 to 102 atoms): 822 to 1,433 s each on 16 vCPUs (AMD EPYC, Intel Xeon).", "HSE06 levels in VASP, 4 runs (99 to 102 atoms): 139 to 285 s each on 16 vCPUs (AMD EPYC, Intel Xeon).", "r²SCAN optical spectrum in VASP, 4 runs (99 to 102 atoms): 468 to 676 s each on 16 vCPUs (AMD EPYC, Intel Xeon)."]}